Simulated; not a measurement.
{"formula": "AgPb2BrCl4", "space_group": "C2/m", "property": "spin–orbit splittings at the band edges", "method": {"name": "r²SCAN with spin–orbit coupling", "program": "dft", "known_error": "In our tests on 11 semiconductors with no atom heavier than tellurium, r²SCAN's split-off energies were typically 5% under the measured ones (in Carrier and Wei, arXiv:cond-mat/0403409), while its gaps are usually too narrow, and its spin splittings have had only one test against measurement (Sakano et al., arXiv:1205.3005)."}, "notes": ["The bands, and so the gap, were made self-consistent with spin–orbit coupling, with no atom moved.", "The crystal has an inversion, which with time reversal keeps every level twofold, so no band's spins are split.", "Coordinates of k are in the reciprocal axes of the conventional cell.", "The remaining notes are on the crystal's structure and ground state.", "r²SCAN+rVV10 puts Cu's and Ag's filled d levels too high, so such a compound's gap is typically 1 to 2 eV too narrow, and can close.", "With spin–orbit coupling a gap in r²SCAN+rVV10 is usually too narrow, so it needn't be nearer the real one than the gap without."], "caution": "The crystal's structure or ground state is in some doubt; see the notes after the results.", "structure": {"cell": {"a": 12.643, "b": 4.143, "c": 8.323, "beta": 111.07}, "sites": [["Ag", "2a", 0, 0, 0], ["Pb", "4i", 0.1833, 0, 0.7108], ["Br", "2d", 0, 0.5, 0.5], ["Cl", "4i", 0.1679, 0, 0.3207], ["Cl", "4i", 0.3706, 0, 0.0513]], "relaxed_in": "r²SCAN+rVV10", "starting_structure": "a calculated one from the Alexandria database"}, "values": {"r²SCAN_gap_without_the_coupling_eV": 3.23, "r²SCAN_gap_with_the_coupling_eV": 2.52, "valence_top_at": "near k = (0.67, 0, 0.25)", "conduction_bottom_at": "zone-boundary point k = (1, 0, 0)", "valence_spin_splitting_meV": 0, "valence_spin_splitting_coefficient_α_eV_Å": 0, "conduction_spin_splitting_meV": 0, "conduction_spin_splitting_coefficient_α_eV_Å": 0}, "ground_state": {"method": "r²SCAN+rVV10", "program": "dft", "energy_above_hull_meV_per_atom": 26, "magnetic_order": "none"}, "notes_on_the_results": {"notes": ["Without the coupling, the conduction edge at the zone-boundary point k = (1, 0, 0) has three levels within 855 meV. With it, the second pair of levels there lies 1.03 eV higher than the first, and the third 1.50 eV higher. The closest fit to one threefold level has a split-off energy of 1.05 eV. That doesn't count as a value, since levels so far apart may be unrelated, and fit by chance.", "Without the coupling, the valence edge isn't a threefold level that lies clear of the other bands, so it gets no split-off energy.", "The remaining notes are on the crystal's structure and ground state.", "The crystal's relaxation moved far from the starting structure."]}, "run_times": {"this_property": ["r²SCAN single point, 2 runs (8 atoms): 6 s (60 k-points) and 15 s (225 k-points) on 4 vCPUs (Intel Xeon).", "r²SCAN single point with band energies, 2 runs (8 atoms, 60 k-points): 11 s (bands at 46 k-points) and 16 s (bands at 88 k-points) on 4 vCPUs (Intel Xeon).", "r²SCAN+SOC single point with band energies (8 atoms, 60 k-points, with a search for the band edges over many further k-points): 12 s on 16 vCPUs (Intel Xeon).", "Together these used 6.4 vCPU-minutes."]}}